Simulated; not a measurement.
{"material": "amorphous SiO₂/largely crystalline HfO₂ with an oxide layer of 50% Nd and 50% W", "family": "dipole layers between amorphous silica and largely crystalline hafnia", "design": {"dopant": "W", "codopant": "Nd", "share": 50}, "added_cations_1e14_per_cm2": {"Nd": 3.63, "W": 3.63}, "method": "Learned potentials made this structure. NEP89 quenched the two films, and PET-MAD relaxed them, and then, with every mass set to 25 u, melted the middle of the stack at 5000 K, held it at 3200 K for 4.5 ps, cooled it to 1400 K in 9 ps and then to 100 K, and relaxed it. r²SCAN in our DFT code at 500 eV (PAW, Γ point, dipole correction) then relaxed it for up to 12 steps, towards 0.12 eV/Å. Atoms tagged 0 stayed where the potentials put them, and those tagged 2 moved as one body. The undoped stacks' and crystalline oxides' values were calculated beforehand in our DFT code, with the same PAW files. A threshold shift is the vacuum step of a blank, which is the same stack with a layer of HfO₂, less this stack's. The learned potential is poor for open 4f shells, so it melted La in place of Nd, and only the DFT relaxation tells the two apart. There Nd is trivalent, with its 4f electrons held in the core, so their levels are left out of the gap.", "check_against_measurements": "This method missed its check: for six elements, differences between mean shifts were 0.32 V off, where 0.25 was allowed and predicting no change gives 0.44. That supports a large change's direction, and not its size. The other quantities are unchecked. No measured shift was compared for Nd. No measured shift was compared for W.", "limits": "There is no silicon channel, gate metal or fixed charge, and the layer was put at the interface by hand. The potentials have no explicit long-range electrostatics. PET-MAD's energies favour large dipoles more than r²SCAN's do, so it probably exaggerates differences between layers. The slab's free faces can set its gap. The melt's height is fixed by an assumed volume for each oxide, which the added thickness mostly repeats.", "note": "This is one small glass. Its step scatters from glass to glass by 0.6 to 1.2 V, depending on the layer, so only the mean of many is a prediction. A state's shares are as our DFT code divides it among the atoms, and another division would give other shares.", "caution": "Some of these results are doubtful; see the notes after them.", "zero_of_the_shifts": "The blank only adds HfO₂ to HfO₂, which should shift nothing, yet its vacuum step lies 0.26 ± 0.05 V from that of the stack with no layer, for an unknown cause. So the zero of these shifts is unsure by about that much, and those from the blank were mostly more negative than the measured ones.", "threshold_shift_of_all_cells_V": {"mean": -0.322, "standard_error": 0.081, "cells": 128, "mean_from_the_stack_with_no_layer": -0.058}, "r2SCAN": {"vacuum_step_hafnia_less_silica_eV": -2.466, "slab_gap_eV": 2.067, "highest_filled_state_shares": {"O": 0.95, "Si": 0.04, "Hf": 0.0, "W": 0.0, "Nd": 0.01}, "lowest_empty_state_shares": {"O": 0.39, "Si": 0.0, "Hf": 0.09, "W": 0.52, "Nd": 0.0}, "threshold_shift_V": 1.071, "largest_force_left_eV_per_angstrom": 0.119, "dopants": {"Nd": {"effective_coordination_number": 5.42, "oxygen_bond_angstrom": 2.381, "share_of_its_oxygens_on_Si": 0.33, "share_of_its_oxygens_on_Hf": 0.52}, "W": {"effective_coordination_number": 4.72, "oxygen_bond_angstrom": 1.848, "share_of_its_oxygens_on_Si": 0.1, "share_of_its_oxygens_on_Hf": 0.7}}, "Si_O_Si_bridges": 43, "oxygens_on_one_Si": 10, "O_O_bonds": 0}, "structure_from_the_learned_potentials": {"cell_angstrom": [10.5, 10.5, 30.0], "elements": "O O Si O Si O O O O O Si Si O O O O O O O Si O O Si O O O O O Si O O O O Si O Si O Si O O Si O O O Si O O O Si O Si Si Si Si Si O O O O O O O O O Si Si Si Si O Si O Si O O O Hf O O O O O O O Hf Hf O O O O O Hf Hf O O O O O O Hf Hf O O Hf O Hf O O Hf Hf O Hf Hf O O Hf O Hf O O Hf O O O O O O Hf O Hf O O Hf O O O Hf O Hf Hf O O Hf Hf O O W W Nd O Nd O O O O O W O O O Nd O O W O O O O O Nd O", "tags": "11101100100001111100010011001010101110101001101101000000001100000111111121221212111222211121221111211111122112211222122221212222112211121122211211111111111111111111111111", "positions_angstrom": [[9.931, 3.277, 12.046], [10.438, 4.128, 9.482], [1.942, 0.679, 9.36], [2.556, 7.418, 8.566], [10.312, 2.845, 10.495], [7.552, 1.77, 12.69], [2.048, 0.667, 7.739], [3.734, 3.728, 5.805], [1.57, 9.623, 9.69], [0.396, 8.59, 7.521], [4.088, 7.032, 8.215], [5.14, 9.681, 6.686], [4.251, 5.845, 7.128], [2.624, 3.445, 11.328], [5.476, 10.457, 12.55], [7.253, 4.258, 12.275], [0.453, 7.299, 9.963], [10.224, 6.114, 12.218], [7.866, 5.01, 7.416], [4.957, 4.532, 6.489], [5.914, 10.472, 7.888], [8.331, 10.429, 8.962], [1.022, 4.642, 8.379], [4.654, 8.32, 7.425], [6.558, 1.185, 10.326], [6.445, 8.894, 10.06], [7.579, 8.41, 7.717], [7.849, 2.363, 8.155], [8.384, 3.173, 12.672], [9.134, 9.117, 5.644], [8.789, 3.56, 14.243], [1.551, 3.405, 7.467], [7.036, 4.248, 9.775], [1.189, 8.236, 8.869], [7.633, 6.772, 14.244], [0.924, 6.897, 11.502], [4.657, 7.884, 11.8], [7.139, 3.821, 8.235], [4.731, 4.86, 11.017], [9.204, 5.132, 5.273], [3.11, 4.883, 10.744], [6.347, 9.361, 5.611], [3.873, 10.435, 6.013], [2.43, 4.939, 9.236], [6.769, 6.749, 15.561], [7.524, 7.031, 5.53], [6.822, 6.497, 11.18], [0.903, 1.748, 9.997], [2.306, 0.413, 6.155], [3.301, 1.037, 10.213], [7.704, 5.474, 5.867], [7.001, 9.549, 8.711], [0.225, 5.644, 5.661], [2.143, 3.384, 5.925], [7.676, 8.526, 6.091], [5.615, 3.677, 7.706], [6.231, 4.824, 5.461], [2.024, 1.841, 5.422], [5.016, 6.798, 9.454], [8.97, 2.014, 10.368], [0.423, 7.21, 5.205], [0.58, 5.734, 7.254], [1.295, 9.807, 5.489], [1.266, 4.502, 5.096], [0.193, 8.676, 5.929], [5.732, 7.591, 10.696], [6.384, 4.937, 11.079], [7.877, 1.388, 9.437], [1.151, 8.221, 12.428], [6.16, 1.232, 11.931], [4.981, 2.387, 11.857], [3.434, 2.057, 11.537], [9.074, 6.946, 23.069], [0.163, 1.104, 21.222], [7.324, 9.699, 24.843], [5.577, 8.41, 24.463], [4.163, 0.784, 21.312], [2.078, 4.427, 22.88], [2.365, 4.529, 19.059], [3.828, 2.017, 24.902], [0.287, 6.677, 21.31], [2.714, 1.263, 12.738], [4.161, 3.424, 20.494], [9.08, 3.168, 24.467], [0.326, 0.583, 23.369], [5.582, 4.418, 22.883], [0.33, 2.017, 24.896], [9.998, 9.796, 18.063], [3.928, 8.669, 21.121], [7.668, 6.922, 16.942], [9.075, 8.411, 24.462], [0.715, 0.378, 19.415], [3.821, 9.701, 24.837], [7.325, 7.259, 24.89], [4.168, 9.803, 18.029], [7.206, 10.427, 17.56], [3.797, 6.138, 21.306], [8.606, 7.653, 19.26], [7.326, 5.828, 23.363], [9.232, 7.872, 21.108], [5.34, 6.415, 19.054], [5.806, 8.051, 15.644], [5.403, 7.27, 20.896], [10.197, 5.72, 15.475], [3.446, 6.104, 18.349], [3.823, 7.261, 24.889], [3.826, 4.456, 24.835], [1.918, 3.622, 20.721], [8.269, 8.78, 17.626], [0.322, 9.702, 24.834], [3.824, 5.83, 23.363], [5.772, 2.367, 21.045], [7.337, 3.58, 20.557], [7.33, 2.014, 24.904], [3.827, 0.583, 23.375], [0.328, 4.457, 24.831], [7.598, 1.865, 17.61], [5.58, 9.669, 22.885], [2.077, 6.949, 23.065], [5.58, 3.165, 24.47], [2.079, 1.697, 23.081], [0.178, 9.126, 20.56], [5.576, 6.943, 23.073], [10.5, 3.791, 20.646], [2.074, 9.673, 22.879], [9.078, 4.422, 22.88], [2.079, 3.168, 24.465], [5.579, 1.694, 23.088], [4.146, 8.805, 16.308], [1.284, 0.694, 17.169], [9.077, 1.697, 23.083], [7.328, 0.58, 23.376], [9.082, 1.74, 19.052], [7.341, 6.592, 21.249], [9.183, 1.512, 16.206], [2.075, 8.413, 24.459], [2.424, 9.917, 19.83], [9.037, 2.423, 20.927], [0.325, 5.832, 23.358], [7.331, 4.455, 24.838], [9.07, 9.672, 22.883], [3.836, 2.832, 18.546], [1.939, 8.08, 20.939], [0.326, 7.261, 24.885], [6.73, 2.468, 15.753], [5.308, 3.549, 15.986], [9.791, 4.034, 15.677], [7.5, 5.328, 18.869], [2.189, 7.307, 19.22], [3.292, 9.411, 12.508], [3.268, 7.141, 16.687], [6.054, 5.27, 15.776], [8.824, 3.931, 17.21], [6.202, 3.36, 18.062], [0.595, 0.106, 14.638], [4.401, 10.104, 19.837], [2.115, 2.019, 19.424], [7.369, 1.084, 21.342], [2.353, 6.081, 11.515], [9.679, 7.506, 13.83], [5.265, 1.308, 19.286], [3.302, 9.81, 14.904], [10.319, 0.133, 16.217], [4.245, 1.991, 16.727], [4.024, 4.408, 17.232], [0.848, 3.222, 15.706], [4.329, 3.394, 14.548], [5.93, 9.113, 19.925], [2.635, 1.613, 15.004], [9.293, 9.064, 15.845]]}, "structure_after_r2SCAN": {"cell_angstrom": [10.5, 10.5, 30.0], "elements": "O O Si O Si O O O O O Si Si O O O O O O O Si O O Si O O O O O Si O O O O Si O Si O Si O O Si O O O Si O O O Si O Si Si Si Si Si O O O O O O O O O Si Si Si Si O Si O Si O O O Hf O O O O O O O Hf Hf O O O O O Hf Hf O O O O O O Hf Hf O O Hf O Hf O O Hf Hf O Hf Hf O O Hf O Hf O O Hf O O O O O O Hf O Hf O O Hf O O O Hf O Hf Hf O O Hf Hf O O W W Nd O Nd O O O O O W O O O Nd O O W O O O O O Nd O", "tags": "11101100100001111100010011001010101110101001101101000000001100000111111121221212111222211121221111211111122112211222122221212222112211121122211211111111111111111111111111", "positions_angstrom": [[9.922, 3.267, 12.085], [10.442, 4.128, 9.493], [1.915, 0.68, 9.36], [2.556, 7.418, 8.566], [10.288, 2.852, 10.51], [7.511, 1.765, 12.711], [2.048, 0.667, 7.739], [3.734, 3.728, 5.805], [1.565, 9.624, 9.691], [0.396, 8.59, 7.521], [4.088, 7.032, 8.215], [5.14, 9.681, 6.686], [4.251, 5.845, 7.128], [2.572, 3.449, 11.33], [5.446, 10.463, 12.561], [7.222, 4.246, 12.262], [0.461, 7.329, 9.999], [10.196, 6.16, 12.252], [7.866, 5.01, 7.416], [4.957, 4.532, 6.489], [5.914, 10.472, 7.888], [8.311, 10.446, 9.01], [1.022, 4.642, 8.379], [4.654, 8.32, 7.425], [6.514, 1.224, 10.339], [6.45, 8.886, 10.06], [7.579, 8.41, 7.717], [7.849, 2.363, 8.155], [8.349, 3.162, 12.662], [9.134, 9.117, 5.644], [8.7, 3.544, 14.269], [1.551, 3.405, 7.467], [7.02, 4.284, 9.767], [1.189, 8.236, 8.869], [7.612, 6.812, 14.297], [0.914, 6.932, 11.546], [4.538, 7.94, 11.712], [7.139, 3.821, 8.235], [4.694, 4.852, 11.018], [9.204, 5.132, 5.273], [3.073, 4.888, 10.752], [6.347, 9.361, 5.611], [3.873, 10.435, 6.013], [2.42, 4.951, 9.239], [6.656, 6.726, 15.542], [7.524, 7.031, 5.53], [6.741, 6.512, 11.247], [0.837, 1.717, 9.995], [2.306, 0.413, 6.155], [3.254, 1.043, 10.25], [7.704, 5.474, 5.867], [7.001, 9.549, 8.711], [0.225, 5.644, 5.661], [2.143, 3.384, 5.925], [7.676, 8.526, 6.091], [5.615, 3.677, 7.706], [6.231, 4.824, 5.461], [2.024, 1.841, 5.422], [5.033, 6.781, 9.438], [8.901, 2.079, 10.402], [0.423, 7.21, 5.205], [0.58, 5.734, 7.254], [1.295, 9.807, 5.489], [1.266, 4.502, 5.096], [0.193, 8.676, 5.929], [5.684, 7.608, 10.691], [6.348, 4.948, 11.075], [7.843, 1.41, 9.458], [1.173, 8.228, 12.514], [6.118, 1.244, 11.943], [4.931, 2.39, 11.897], [3.386, 2.072, 11.563], [8.804, 7.006, 23.121], [-0.099, 1.14, 21.29], [7.054, 9.759, 24.894], [5.306, 8.47, 24.515], [3.907, 0.818, 21.362], [1.808, 4.486, 22.931], [2.148, 4.561, 19.025], [3.558, 2.076, 24.953], [0.028, 6.701, 21.367], [2.659, 1.288, 12.774], [3.917, 3.465, 20.529], [8.81, 3.228, 24.519], [0.055, 0.642, 23.42], [5.312, 4.478, 22.934], [0.06, 2.076, 24.948], [9.787, 9.802, 18.119], [3.649, 8.678, 21.165], [7.468, 6.892, 16.979], [8.804, 8.471, 24.513], [0.46, 0.434, 19.468], [3.551, 9.76, 24.889], [7.055, 7.319, 24.941], [3.988, 9.741, 18.081], [7.028, 10.415, 17.618], [3.523, 6.149, 21.368], [8.351, 7.631, 19.289], [7.056, 5.887, 23.415], [8.971, 7.879, 21.13], [5.048, 6.464, 19.07], [5.606, 7.964, 15.632], [5.126, 7.28, 20.933], [10.078, 5.686, 15.555], [3.171, 6.178, 18.285], [3.553, 7.321, 24.941], [3.556, 4.516, 24.887], [1.692, 3.715, 20.735], [8.091, 8.761, 17.645], [0.051, 9.762, 24.885], [3.554, 5.89, 23.415], [5.514, 2.392, 21.065], [7.096, 3.6, 20.536], [7.06, 2.074, 24.956], [3.556, 0.642, 23.427], [0.057, 4.517, 24.882], [7.376, 1.865, 17.648], [5.31, 9.729, 22.936], [1.806, 7.009, 23.117], [5.31, 3.225, 24.521], [1.808, 1.757, 23.133], [-0.097, 9.156, 20.614], [5.305, 7.003, 23.124], [10.269, 3.834, 20.706], [1.803, 9.732, 22.931], [8.808, 4.482, 22.931], [1.809, 3.228, 24.517], [5.309, 1.753, 23.14], [4.004, 8.844, 16.294], [1.068, 0.723, 17.259], [8.806, 1.757, 23.135], [7.057, 0.64, 23.428], [8.877, 1.746, 19.108], [7.062, 6.596, 21.287], [8.968, 1.518, 16.267], [1.805, 8.473, 24.51], [2.172, 9.945, 19.86], [8.797, 2.47, 20.965], [0.055, 5.892, 23.409], [7.06, 4.515, 24.889], [8.8, 9.732, 22.934], [3.58, 2.912, 18.555], [1.666, 8.11, 20.964], [0.056, 7.321, 24.937], [6.461, 2.408, 15.803], [5.094, 3.57, 15.989], [9.614, 4.009, 15.754], [7.164, 5.35, 18.844], [1.909, 7.289, 19.273], [3.271, 9.475, 12.55], [2.972, 7.268, 16.662], [5.941, 5.229, 15.713], [8.57, 3.943, 17.262], [5.942, 3.378, 18.074], [0.432, 0.188, 14.715], [4.146, 10.128, 19.883], [1.861, 2.081, 19.506], [7.114, 1.133, 21.4], [2.307, 6.064, 11.543], [9.707, 7.441, 13.932], [4.998, 1.326, 19.314], [3.195, 9.9, 14.915], [10.13, 0.149, 16.282], [3.93, 2.051, 16.756], [3.855, 4.501, 17.232], [0.662, 3.169, 15.813], [4.09, 3.402, 14.569], [5.679, 9.153, 20.044], [2.418, 1.628, 15.011], [9.174, 9.038, 15.894]]}, "notes_on_the_results": {"known_limit": "Where our DFT code holds a lanthanide's 4f shell in the core, it uses pslibrary's PAW files with an added f projector. That projector was set by agreement with VASP, so a repeat in VASP isn't wholly independent. "}, "run_times": ["melt and quench of 2 cells with the learned potential PET-MAD, 64 runs (170 atoms): 2,180 to 5,684 s each on 4 vCPUs (AMD EPYC, Intel Xeon).", "r²SCAN relaxation in our DFT code, 128 runs (170 atoms): 143 to 1,262 s each on 16 vCPUs (AMD EPYC, Intel Xeon).", "HSE06 single point in our DFT code, 4 runs (170 atoms): 430 to 771 s each on 16 vCPUs (AMD EPYC, Intel Xeon)."]}